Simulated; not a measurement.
{"formula": "Gd3AlC", "space_group": "Pm-3m", "property": "shifts of the vibrations at Γ with pressure", "method": {"name": "harmonic modes at Γ, from force constants by displacements in r²SCAN, in cells with 2% less and more volume, with the shape and atoms relaxed, in the same magnetic order", "program": "The DFT code, with our own scripts for the modes and their slopes", "known_error": "In our only test on a metal, Sb, the slope was nearly twice the measured one, while in 14 insulators without moments, half of 62 measured slopes, all under 10 cm⁻¹ per GPa, were met within 0.4."}, "notes": ["A Grüneisen parameter is −d ln ν/d ln V, and a slope is that times the frequency over the bulk modulus, both at zero pressure and 0 K.", "In our tests, two codes' Grüneisen parameters differed by up to 0.15 for lines above 170 cm⁻¹, and mostly by up to 0.4 for those from 90 to 150, and none under 90 was compared. For a line near 90 cm⁻¹ that pressure softens fast, they were −5.9 and −4.4.", "In our tests on 20 non-magnetic metals in r²SCAN, 1.5 times the k-points along each axis changed the highest line's Grüneisen parameter by 3% or less in 18, and by 10 and 14% in the other two.", "The magnetic order lowers the symmetry, and so splits some lines. Their means are given.", "The k-points can move a metal's low modes far: in our tests a denser mesh raised one by half in one metal, and made a large imaginary one real in another.", "The remaining notes are on the crystal's structure and ground state.", "r²SCAN can choose the wrong magnetic order in a metal."], "caution": "Some of these results are doubtful; see the notes after them.", "structure": {"cell": {"a": 4.944}, "sites": [["Gd", "3c", 0, 0.5, 0.5], ["Al", "1a", 0, 0, 0], ["C", "1b", 0.5, 0.5, 0.5]], "relaxed_in": "r²SCAN", "starting_structure": "a calculated one from the Materials Project"}, "values": {"highest_mode_slope_cm-1_per_GPa": 4.7, "highest_mode_gruneisen_parameter": 1.38, "least_gruneisen_parameter_of_modes_from_50_cm-1": -1.0, "modes": [{"frequency_cm-1": 67, "symmetry": "T2u", "allowed_in": "neither Raman nor infrared", "gruneisen_parameter": -1.0, "slope_cm-1_per_GPa": -0.9, "kinetic_energy_and_motion": "Gd 100%"}, {"frequency_cm-1": 140, "symmetry": "T1u", "allowed_in": "infrared", "gruneisen_parameter": 1.3, "slope_cm-1_per_GPa": 2.4, "kinetic_energy_and_motion": "Gd 87%"}, {"frequency_cm-1": 158, "symmetry": "T1u", "allowed_in": "infrared", "gruneisen_parameter": 2.2, "slope_cm-1_per_GPa": 4.7, "kinetic_energy_and_motion": "Al 80%, Gd 19%"}, {"frequency_cm-1": 255, "symmetry": "T1u", "allowed_in": "infrared", "gruneisen_parameter": 1.38, "slope_cm-1_per_GPa": 4.7, "kinetic_energy_and_motion": "C 95%; stretches Gd–C"}], "bulk_modulus_GPa": 75}, "ground_state": {"method": "r²SCAN", "program": "dft", "energy_above_hull_meV_per_atom": 0, "magnetic_order": "antiferromagnetic"}, "notes_on_the_results": {"notes": ["In frozen waves, with the same functional and other k-points, the mode nearest to the one at 255 cm⁻¹ lies at 270, so that frequency is doubtful.", "If it's really a metal, free electrons largely hide the infrared lines.", "A separate calculation of its harmonic spectrum, by frozen waves, found no imaginary mode at its own wavevectors.", "The remaining notes are on the crystal's structure and ground state.", "In its magnetic order, a distortion strains the crystal by up to 0.3% and shifts atoms by up to 0.05 Å, which is averaged out in the structure that is given."]}, "run_times": {"this_property": ["r²SCAN relaxation in a fixed cell, 5 runs (10 atoms, 384 k-points, spin-polarised): from 34 s (3 steps) to 53 s (5 steps) on 16 vCPUs (AMD EPYC), summing to 3.5 min.", "r²SCAN finite-difference Γ-point phonons with their ground state, 3 runs (10 atoms, 384 k-points, spin-polarised): 16 to 18 min each on 16 vCPUs (Intel Xeon), summing to 50 min.", "Together these used 14 vCPU-hours."]}}